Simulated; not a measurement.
{"series": "On the (10-14) face of a dichloride of the CdCl₂ type, a metal atom takes 1 CF₃COO in exchange for the surface's halide", "what_changes": "the compound", "about": "These values are gathered from the members' own records, and the series may have further members that aren't given here. A pair of members is compared in the methods that have both. The methods disagree on it if two put it in opposite orders, each by more than any stated margin, and it's otherwise too close to tell if one is within that margin. Signs are counted likewise. A percentage is null where the mean size is within the margin. Agreement between methods doesn't show that they're right.", "quantities": [{"quantity": "the energy to take up the last ligand from its acid, in eV", "methods_and_checks": ["A model of a step in thermal atomic layer etching. Materials and reagents are varied systematically, so this pair needn't be a known or workable etch. Each value is the energy of its equation's right side less the left, so a large positive one is a very unfavourable step. What isn't in square brackets is a gas. Each gas is the one written molecule, though some would condense or form dimers, as those of Al and Ga do strongly. Plane-wave PAW DFT, with no zero-point terms. Learned potentials proposed the structures, r²SCAN+rVV10 converged them, and any other method is a single point on those. RPBE has no dispersion term, so can put a state that dispersion binds, as it does a large adsorbed molecule, far too high. This sort missed our check against the temperatures at which chlorosilanes and TiCl₄ begin to etch fluoride powders, which tests only an order. Over 17 cases, the energy of an atom's whole removal from one flat face in r²SCAN+rVV10 put 28 of 38 like pairs (74%) in the measured order, where the mark was 75% and chance gives 50%. Those cases rest on seven slabs, and no other ligand or sort of surface was tested. With two or more ligands on the atom, one search alone can miss a far lower form. "], "members": [{"member": "MgCl₂", "note": "[surface] + CF₃COOH → [Mg with 1 CF₃COO] + HCl.", "r²SCAN+rVV10": -0.23, "HSE06-D3(BJ)": -0.01, "rev-vdW-DF2": -0.11, "ωB97M-V": -0.2}, {"member": "MnCl₂", "note": "[surface] + CF₃COOH → [Mn with 1 CF₃COO] + HCl.", "r²SCAN+rVV10": 0.07, "HSE06-D3(BJ)": 0.27, "rev-vdW-DF2": 0.18, "RPBE": 0.73, "ωB97M-V": 0.1}, {"member": "NiCl₂", "note": "[surface] + CF₃COOH → [Ni with 1 CF₃COO] + HCl.", "r²SCAN+rVV10": 0.26, "HSE06-D3(BJ)": 0.48, "rev-vdW-DF2": 0.45, "ωB97M-V": 0.26}]}, {"quantity": "the energy for the atom to leave with its ligands, in eV", "methods_and_checks": ["A model of a step in thermal atomic layer etching. Materials and reagents are varied systematically, so this pair needn't be a known or workable etch. Each value is the energy of its equation's right side less the left, so a large positive one is a very unfavourable step. What isn't in square brackets is a gas. Each gas is the one written molecule, though some would condense or form dimers, as those of Al and Ga do strongly. Plane-wave PAW DFT, with no zero-point terms. Learned potentials proposed the structures, r²SCAN+rVV10 converged them, and any other method is a single point on those. RPBE has no dispersion term, so can put a state that dispersion binds, as it does a large adsorbed molecule, far too high. This sort missed our check against the temperatures at which chlorosilanes and TiCl₄ begin to etch fluoride powders, which tests only an order. Over 17 cases, the energy of an atom's whole removal from one flat face in r²SCAN+rVV10 put 28 of 38 like pairs (74%) in the measured order, where the mark was 75% and chance gives 50%. Those cases rest on seven slabs, and no other ligand or sort of surface was tested. With two or more ligands on the atom, one search alone can miss a far lower form. "], "members": [{"member": "MgCl₂", "note": "[Mg with 1 CF₃COO] → [vacancy] + MgCl(CF₃COO).", "r²SCAN+rVV10": 3.38, "HSE06-D3(BJ)": 3.31, "rev-vdW-DF2": 2.95, "RPBE": 1.39, "ωB97M-V": 3.38}, {"member": "MnCl₂", "note": "[Mn with 1 CF₃COO] → [vacancy] + MnCl(CF₃COO).", "r²SCAN+rVV10": 2.95, "HSE06-D3(BJ)": 2.97, "rev-vdW-DF2": 2.37, "RPBE": 0.66, "ωB97M-V": 3.15}, {"member": "NiCl₂", "note": "[Ni with 1 CF₃COO] → [vacancy] + NiCl(CF₃COO).", "r²SCAN+rVV10": 3.42, "HSE06-D3(BJ)": 3.11, "rev-vdW-DF2": 2.76, "RPBE": 1.11, "ωB97M-V": 3.43}], "agreement": {"margin": 0.03, "all methods but RPBE": {"on_each_member's_sign": {"agree": 3, "disagree": 0}, "on_each_pair's_order": {"agree": 2, "disagree": 1}}, "all methods": {"on_each_member's_sign": {"agree": 3, "disagree": 0}, "on_each_pair's_order": {"agree": 2, "disagree": 1}}, "HSE06-D3(BJ) against r²SCAN+rVV10": {"on_each_member's_sign": {"agree": 3, "disagree": 0}, "on_each_pair's_order": {"agree": 2, "disagree": 1}, "mean_difference": -0.12, "mean_absolute_difference_as_percent_of_the_mean_size": 4.1, "mean_absolute_difference_in_changes_between_members_as_percent_of_their_mean_size": 70.2}, "rev-vdW-DF2 against r²SCAN+rVV10": {"on_each_member's_sign": {"agree": 3, "disagree": 0}, "on_each_pair's_order": {"agree": 2, "disagree": 1}, "mean_difference": -0.557, "mean_absolute_difference_as_percent_of_the_mean_size": 17.1, "mean_absolute_difference_in_changes_between_members_as_percent_of_their_mean_size": 48.9}, "ωB97M-V against r²SCAN+rVV10": {"on_each_member's_sign": {"agree": 3, "disagree": 0}, "on_each_pair's_order": {"agree": 3, "disagree": 0}, "mean_difference": 0.07, "mean_absolute_difference_as_percent_of_the_mean_size": 2.2, "mean_absolute_difference_in_changes_between_members_as_percent_of_their_mean_size": 42.6}, "RPBE against r²SCAN+rVV10": {"on_each_member's_sign": {"agree": 3, "disagree": 0}, "on_each_pair's_order": {"agree": 2, "disagree": 1}, "mean_difference": -2.2, "mean_absolute_difference_as_percent_of_the_mean_size": 67.6, "mean_absolute_difference_in_changes_between_members_as_percent_of_their_mean_size": 68.1}}}, {"quantity": "the energy of the whole removal from this site, in eV", "methods_and_checks": ["A model of a step in thermal atomic layer etching. Materials and reagents are varied systematically, so this pair needn't be a known or workable etch. Each value is the energy of its equation's right side less the left, so a large positive one is a very unfavourable step. What isn't in square brackets is a gas. Each gas is the one written molecule, though some would condense or form dimers, as those of Al and Ga do strongly. Plane-wave PAW DFT, with no zero-point terms. Learned potentials proposed the structures, r²SCAN+rVV10 converged them, and any other method is a single point on those. RPBE has no dispersion term, so can put a state that dispersion binds, as it does a large adsorbed molecule, far too high. This sort missed our check against the temperatures at which chlorosilanes and TiCl₄ begin to etch fluoride powders, which tests only an order. Over 17 cases, the energy of an atom's whole removal from one flat face in r²SCAN+rVV10 put 28 of 38 like pairs (74%) in the measured order, where the mark was 75% and chance gives 50%. Those cases rest on seven slabs, and no other ligand or sort of surface was tested. With two or more ligands on the atom, one search alone can miss a far lower form. "], "members": [{"member": "MgCl₂", "note": "[surface] + CF₃COOH → [vacancy] + MgCl(CF₃COO) + HCl.", "r²SCAN+rVV10": 3.15, "HSE06-D3(BJ)": 3.29, "rev-vdW-DF2": 2.84, "RPBE": 1.84, "ωB97M-V": 3.18}, {"member": "MnCl₂", "note": "[surface] + CF₃COOH → [vacancy] + MnCl(CF₃COO) + HCl.", "r²SCAN+rVV10": 3.01, "HSE06-D3(BJ)": 3.24, "rev-vdW-DF2": 2.55, "RPBE": 1.4, "ωB97M-V": 3.25}, {"member": "NiCl₂", "note": "[surface] + CF₃COOH → [vacancy] + NiCl(CF₃COO) + HCl.", "r²SCAN+rVV10": 3.68, "HSE06-D3(BJ)": 3.59, "rev-vdW-DF2": 3.2, "RPBE": 1.89, "ωB97M-V": 3.69}], "agreement": {"margin": 0.03, "all methods but RPBE": {"on_each_member's_sign": {"agree": 3, "disagree": 0}, "on_each_pair's_order": {"agree": 2, "disagree": 1}}, "all methods": {"on_each_member's_sign": {"agree": 3, "disagree": 0}, "on_each_pair's_order": {"agree": 2, "disagree": 1}}, "HSE06-D3(BJ) against r²SCAN+rVV10": {"on_each_member's_sign": {"agree": 3, "disagree": 0}, "on_each_pair's_order": {"agree": 3, "disagree": 0}, "mean_difference": 0.0933, "mean_absolute_difference_as_percent_of_the_mean_size": 4.7, "mean_absolute_difference_in_changes_between_members_as_percent_of_their_mean_size": 47.8}, "rev-vdW-DF2 against r²SCAN+rVV10": {"on_each_member's_sign": {"agree": 3, "disagree": 0}, "on_each_pair's_order": {"agree": 3, "disagree": 0}, "mean_difference": -0.417, "mean_absolute_difference_as_percent_of_the_mean_size": 12.7, "mean_absolute_difference_in_changes_between_members_as_percent_of_their_mean_size": 25.4}, "ωB97M-V against r²SCAN+rVV10": {"on_each_member's_sign": {"agree": 3, "disagree": 0}, "on_each_pair's_order": {"agree": 2, "disagree": 1}, "mean_difference": 0.0933, "mean_absolute_difference_as_percent_of_the_mean_size": 2.8, "mean_absolute_difference_in_changes_between_members_as_percent_of_their_mean_size": 34.3}, "RPBE against r²SCAN+rVV10": {"on_each_member's_sign": {"agree": 3, "disagree": 0}, "on_each_pair's_order": {"agree": 3, "disagree": 0}, "mean_difference": -1.57, "mean_absolute_difference_as_percent_of_the_mean_size": 47.9, "mean_absolute_difference_in_changes_between_members_as_percent_of_their_mean_size": 71.6}}}, {"quantity": "the energy of the whole removal from the bulk crystal, in eV", "methods_and_checks": ["A model of a step in thermal atomic layer etching. Materials and reagents are varied systematically, so this pair needn't be a known or workable etch. Each value is the energy of its equation's right side less the left, so a large positive one is a very unfavourable step. What isn't in square brackets is a gas. Each gas is the one written molecule, though some would condense or form dimers, as those of Al and Ga do strongly. Plane-wave PAW DFT, with no zero-point terms. Learned potentials proposed the structures, r²SCAN+rVV10 converged them, and any other method is a single point on those. RPBE has no dispersion term, so can put a state that dispersion binds, as it does a large adsorbed molecule, far too high. This sort missed our check against the temperatures at which chlorosilanes and TiCl₄ begin to etch fluoride powders, which tests only an order. Over 17 cases, the energy of an atom's whole removal from one flat face in r²SCAN+rVV10 put 28 of 38 like pairs (74%) in the measured order, where the mark was 75% and chance gives 50%. Those cases rest on seven slabs, and no other ligand or sort of surface was tested. With two or more ligands on the atom, one search alone can miss a far lower form. "], "members": [{"member": "MgCl₂", "note": "[Mg's share of the crystal] + CF₃COOH → MgCl(CF₃COO) + HCl.", "r²SCAN+rVV10": 2.47, "HSE06-D3(BJ)": 2.6, "rev-vdW-DF2": 2.19, "RPBE": 1.38, "ωB97M-V": 2.49}, {"member": "MnCl₂", "note": "[Mn's share of the crystal] + CF₃COOH → MnCl(CF₃COO) + HCl.", "r²SCAN+rVV10": 2.5, "HSE06-D3(BJ)": 2.64, "rev-vdW-DF2": 2.14, "RPBE": 1.19, "ωB97M-V": 2.63}, {"member": "NiCl₂", "note": "[Ni's share of the crystal] + CF₃COOH → NiCl(CF₃COO) + HCl.", "r²SCAN+rVV10": 2.87, "HSE06-D3(BJ)": 2.85, "rev-vdW-DF2": 2.48, "RPBE": 1.39, "ωB97M-V": 2.85}], "agreement": {"margin": 0.03, "all methods but RPBE": {"on_each_member's_sign": {"agree": 3, "disagree": 0}, "on_each_pair's_order": {"agree": 2, "disagree": 1}}, "all methods": {"on_each_member's_sign": {"agree": 3, "disagree": 0}, "on_each_pair's_order": {"agree": 1, "disagree": 1, "too_close_to_tell": 1}}, "HSE06-D3(BJ) against r²SCAN+rVV10": {"on_each_member's_sign": {"agree": 3, "disagree": 0}, "on_each_pair's_order": {"agree": 2, "disagree": 0, "too_close_to_tell": 1}, "mean_difference": 0.0833, "mean_absolute_difference_as_percent_of_the_mean_size": 3.7, "mean_absolute_difference_in_changes_between_members_as_percent_of_their_mean_size": 40.0}, "rev-vdW-DF2 against r²SCAN+rVV10": {"on_each_member's_sign": {"agree": 3, "disagree": 0}, "on_each_pair's_order": {"agree": 2, "disagree": 0, "too_close_to_tell": 1}, "mean_difference": -0.343, "mean_absolute_difference_as_percent_of_the_mean_size": 13.1, "mean_absolute_difference_in_changes_between_members_as_percent_of_their_mean_size": 27.5}, "ωB97M-V against r²SCAN+rVV10": {"on_each_member's_sign": {"agree": 3, "disagree": 0}, "on_each_pair's_order": {"agree": 2, "disagree": 0, "too_close_to_tell": 1}, "mean_difference": 0.0433, "mean_absolute_difference_as_percent_of_the_mean_size": 2.2, "mean_absolute_difference_in_changes_between_members_as_percent_of_their_mean_size": 37.5}, "RPBE against r²SCAN+rVV10": {"on_each_member's_sign": {"agree": 3, "disagree": 0}, "on_each_pair's_order": {"agree": 1, "disagree": 0, "too_close_to_tell": 2}, "mean_difference": -1.29, "mean_absolute_difference_as_percent_of_the_mean_size": 49.5, "mean_absolute_difference_in_changes_between_members_as_percent_of_their_mean_size": 97.5}}}]}